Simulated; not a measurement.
{"title": "an adsorbed RuO taking O from the terrace, and leaving as RuO₂, on Ru(10-10) with 1 O on the cell's terrace", "sort": "a metal adatom's uptake of a ligand, and its desorption", "process": "chemical etching, by neutral molecules or atoms in a vacuum, with no ions, light or solvent", "equation": "*RuO + *O → RuO₂(g)", "notation": "A star marks an atom or group that is bound to the metal, and (g) one molecule in the gas. The adatom is written with every ligand that touches it, whether or not that also touches the terrace.", "surface": "Ru(10-10), with one Ru adatom as *RuO, and 1 further O on the terrace in each cell (1.1 per nm²). A learned potential relaxed 240 arrangements, and DFT 3 of the lowest that have just those ligands on the adatom, a further O near it and a whole terrace. The lowest that kept those ligands and the terrace in DFT is used, and another form may be lower.", "series": [{"series": "A metal's adatom takes a ligand from the terrace and desorbs (the element that it takes: O; the atoms of that element that it already has: 1; its other ligands, which are O atoms: 0; the atoms of that element on the cell's terrace: 1)", "what_changes": "the metal and its face", "here": "Ru on Ru(10-10)"}, {"series": "A metal's adatom takes a ligand from the terrace and desorbs (the metal and its face: Ru on Ru(10-10); the atoms of that element that it already has: 1; its other ligands, which are O atoms: 0; the atoms of that element on the cell's terrace: 1)", "what_changes": "the element that it takes", "here": "O"}, {"series": "A metal's adatom takes a ligand from the terrace and desorbs (the metal and its face: Ru on Ru(10-10); the element that it takes: O; its other ligands, which are O atoms: 0; the atoms of that element on the cell's terrace: 1)", "what_changes": "the atoms of that element that it already has", "here": 1}, {"series": "A metal's adatom takes a ligand from the terrace and desorbs (the metal and its face: Ru on Ru(10-10); the element that it takes: O; the atoms of that element that it already has: 1; its other ligands, which are O atoms: 0)", "what_changes": "the atoms of that element on the cell's terrace", "here": 1}], "method": {"slab": "The slab was cut from the bulk crystal, with 8 atomic layers. The lowest 4 are held at the bulk's places. For this record DFT relaxed all but the 32 held atoms of the slab's 67 (Ru₆₅O₂), in a periodic cell of 10.79 by 10.07 Å at 122° (0.92 nm²) that is 22.5 Å high.", "dft": "Plane-wave PAW DFT, with a cutoff of 540 eV (around which the plane waves fade out), a 3×3 mesh of k-points centred on Γ, Gaussian smearing of 0.2 eV and a dipole correction. Each gas is one molecule in a box, at the same cutoff. Structures were converged on r²SCAN+rVV10's own forces, to 0.03 eV/Å unless a doubt says otherwise, by our optimiser, in which a learned potential only chooses the next point. Each energy is then a single point with a search for lower electronic states, magnetic ones included.", "search": "Paths were searched with the potential PET-MAD (PET-MAD-S 1.6, learned from r²SCAN without spin), with D3(BJ) added. From 2 choices of reacting atoms it relaxed 95 poses with the bonds half made, tried to climb from 4 of them to saddles, and drove the bonds from 10 other starts, and found 13 paths, repeats included. The choices were of these sorts: with O pulled along the terrace; with O pulled off the terrace. 5 of the lowest paths were then tried in DFT. The record gives the lowest, preferring those without side reactions. Each saddle has a negative curvature in DFT, and was followed down on both sides. A lower path, or another reaction altogether, may exist. Beside those counts, a second search from 24 new starts, with another learned potential, offered DFT two further paths. The path leaves out a move of over 1 Å on the terrace. So a learned potential tried 155 hops, turns and uptakes, in search of a whole route, with any minima that the terrace's symmetry or an exchange of like atoms relates taken as one. DFT sized 1 route, by a few steps of relaxation at new minima, and across the proposed modes of new saddles.", "zero_point_terms": "They are harmonic, from the vibrations of 9 atoms at and around the reacting bonds, with all the others held.", "warnings": "The optimiser's points go through the program's interface for dynamics, which can warn of a trajectory's energy whenever the search jumps to an unrelated structure. A real change of electronic state at a given structure shows against its single point, and is then listed as a doubt."}, "known_errors": ["This sort of step hasn't been checked against measurements. In a related check of 14 measured bonds of H, O, Cl and I atoms to metals, r²SCAN+rVV10 overbound by a mean 12% (28% in the four with a halogen), where RPBE erred by 5%.", "In 25 such steps whose site and path were searched again, from other seeds and harder, the barrier moved by a mean 0.09 eV (16%). It fell by 0.1 to 0.2 eV in four, and rose by 0.1 to 0.5 eV in six. ", "Energies are electronic ones, extrapolated to no smearing, with no zero-point, thermal or entropy terms and no spin–orbit coupling. They hold for this slab and coverage, and the slab's size wasn't varied for this case.", "The adatom stands for one that a step edge, an ion or earlier etching has supplied, and the cost of making it isn't included. Real metals often etch through a thicker reacted layer, or as dimers and trimers, which weren't calculated."], "doubts": ["The leaving molecule has an open shell, for which semilocal DFT without spin–orbit coupling is less sure. That bears only on the energies to the gas.", "Some of these results are doubtful; see the notes after them."], "reacting_bonds": {"mechanism_searched": "The adatom binds one more O, which may also stay bound to the terrace. The path ends at the adsorbed RuO₂, if that has a minimum, and the desorption is then given only as an energy.", "bonds_to_form": ["Ru65–O67"], "bonds_free_to_break_or_stay": ["Ru60–O67", "Ru53–O67", "Ru58–O67"]}, "outcome": "One saddle was found on the path. The step's largest rise is from the path's end to the products apart. The barrier's saddle is that of the approach across the terrace, with the new bond's atoms still 3.1 Å apart. The barrier counts from before a move of 2.3 Å to the path's start, whose own saddle wasn't located. At the path's end the new ligand is on 2 terrace atoms.", "values": [{"quantity": "barrier", "definition": "The energy of the saddle less that of the surface before the step. The path itself starts 0.22 eV above the latter, and no saddle between those two was converged.", "eV": {"r²SCAN+rVV10": 0.47, "rev-vdW-DF2": 0.49, "RPBE": 0.42}, "agreement": "The slab's 2 methods with dispersion span 0.02 eV, or 4% of r²SCAN+rVV10's value.", "zero_point_term_to_add_eV": {"r²SCAN+rVV10": -0.02}}, {"quantity": "reverse barrier", "definition": "The energy of the saddle less that of the path's end.", "eV": {"r²SCAN+rVV10": 0.92, "rev-vdW-DF2": 0.94, "RPBE": 0.92}, "agreement": "The slab's 2 methods with dispersion span 0.02 eV, or 2% of r²SCAN+rVV10's value.", "zero_point_term_to_add_eV": {"r²SCAN+rVV10": -0.02}}, {"quantity": "largest rise", "definition": "Each method's own largest rise from one state to a later one, between the reactants and the products, among the states that it calculated. In r²SCAN+rVV10 it's from the path's end to the products apart.", "eV": {"r²SCAN+rVV10": 6.94, "rev-vdW-DF2": 6.59, "RPBE": 5.17}, "agreement": "The slab's 2 methods with dispersion span 0.35 eV, or 5% of r²SCAN+rVV10's value.", "zero_point_term_to_add_eV": {"r²SCAN+rVV10": -0.05}}, {"quantity": "reaction energy", "definition": "The energy of the products apart less that of the surface before the step. It's negative where the step releases energy. The surface after was relaxed from this path's end, and may not be in its lowest form.", "eV": {"r²SCAN+rVV10": 6.49, "rev-vdW-DF2": 6.14, "RPBE": 4.67}, "zero_point_term_to_add_eV": {"r²SCAN+rVV10": -0.05}}, {"quantity": "reaction energy before anything leaves", "definition": "The energy of the path's end less that of the surface before the step. The path's end may not be the adsorbed product's lowest form.", "eV": {"r²SCAN+rVV10": -0.45, "rev-vdW-DF2": -0.45, "RPBE": -0.5}, "zero_point_term_to_add_eV": {"r²SCAN+rVV10": 0.0}}, {"quantity": "desorption energy of what leaves", "definition": "The energy of the products apart less that of the path's end. It includes the surface's relaxation afterwards, and no barrier to it was searched for. The path's end may not be the adsorbed product's lowest form.", "eV": {"r²SCAN+rVV10": 6.94, "rev-vdW-DF2": 6.59, "RPBE": 5.17}, "zero_point_term_to_add_eV": {"r²SCAN+rVV10": -0.05}}], "rate_constants": {"about": "log₁₀ of rates in s⁻¹ over one saddle at one site, by harmonic transition-state theory. Each takes its method's energies, and r²SCAN+rVV10's quantum vibrations of the atoms that the zero-point terms cover, with those under 50 cm⁻¹ raised to that. The spread is that of the methods with dispersion. It isn't the whole error, since tunnelling, other paths, anharmonic motion and the other atoms' entropy are left out. None is given where a barrier is too low for the theory, or from a molecule that the method binds by under 3kT. They haven't been checked against measurements, and aren't rates of growth or etching.", "tables": [{"of": "From the surface before the step over the saddle. The products lie above this saddle, so the whole step can be far slower.", "rates": [{"celsius": 25, "log10_per_second": {"r²SCAN+rVV10": 5.1, "rev-vdW-DF2": 4.6, "RPBE": 5.9}, "spread_in_decades": 0.5}, {"celsius": 250, "log10_per_second": {"r²SCAN+rVV10": 8.4, "rev-vdW-DF2": 8.2, "RPBE": 8.9}, "spread_in_decades": 0.2}, {"celsius": 600, "log10_per_second": {"r²SCAN+rVV10": 10.2, "rev-vdW-DF2": 10.1, "RPBE": 10.5}, "spread_in_decades": 0.1}]}, {"of": "Backwards from the path's end over the saddle.", "rates": [{"celsius": 25, "log10_per_second": {"r²SCAN+rVV10": -2.3, "rev-vdW-DF2": -2.8, "RPBE": -2.4}, "spread_in_decades": 0.5}, {"celsius": 250, "log10_per_second": {"r²SCAN+rVV10": 4.3, "rev-vdW-DF2": 4.1, "RPBE": 4.3}, "spread_in_decades": 0.2}, {"celsius": 600, "log10_per_second": {"r²SCAN+rVV10": 7.9, "rev-vdW-DF2": 7.7, "RPBE": 7.8}, "spread_in_decades": 0.2}]}]}, "notes": ["A separate search found no form of the adsorbed product that lies more than 0.05 eV below the path's end in r²SCAN+rVV10.", "In rev-vdW-DF2 the atoms' moments differ much from r²SCAN+rVV10's in the surface before the step, the saddle, the path's end and the surface after the step.", "RPBE's values are less sure, since the program warned of the saddle (unconfirmed state).", "In RPBE the atoms' moments differ much from r²SCAN+rVV10's in the surface before the step, the saddle, the path's end and the surface after the step."], "states": {"about": "All of these are r²SCAN+rVV10's, unless a key names another method. An atom's number is its place in the cell, and a bonded neighbour is any atom within about 1.3 times the sum of the covalent radii, which at a saddle can be a mere contact. Energies count from the surface before the step, with any arriving gas far away. An imaginary wavenumber is from DFT's curvature along a direction that the optimiser's model gave, so its size is a lower limit. Atoms' moments are Hirshfeld's. Where a molecule has no bound empty level, its LUMO is a state of its box. A d band's centre is taken from 10 eV below the Fermi level to 5 eV above. The dipole is the whole cell's, and is positive where its positive end is on top.", "in_order": [{"state": "the surface before the step", "is": "a minimum", "energy_eV": 0.0, "lengths_Å": {"Ru65–O67": 4.06, "Ru60–O67": 1.99, "Ru53–O67": 2.05, "Ru58–O67": 1.99}, "bonded_neighbours_Å": {"Ru53": "O67 2.05, 10 Ru at 2.62 to 2.75", "Ru58": "O67 1.99, 8 Ru at 2.58 to 2.85", "Ru60": "O67 1.99, 8 Ru at 2.58 to 2.85", "Ru65": "O66 2.03, Ru55 2.47, Ru63 2.52, Ru62 2.55, Ru49 2.58", "O67": "Ru58 1.99, Ru60 1.99, Ru53 2.05"}, "bader_charges_e": {"Ru53": 0.25, "Ru58": 0.25, "Ru60": 0.26, "Ru65": 0.32, "O67": -0.9}, "moments_muB": {"cell": 0.12, "Ru53": -0.03, "Ru58": -0.4, "Ru60": 0.31, "Ru65": -1.19, "O67": -0.01}, "work_function_eV": 4.87, "d_band_centres_from_the_fermi_level_eV": {"Ru53": -1.96, "Ru58": -1.78, "Ru60": -1.75, "Ru65": -1.5}, "cell's_moment_by_method_muB": {"r²SCAN+rVV10": 0.1, "rev-vdW-DF2": 0.0, "RPBE": 0.0}, "dipole_e_Å": 0.0}, {"state": "the path's start", "is": "a minimum", "energy_eV": 0.22, "lengths_Å": {"Ru65–O67": 3.63, "Ru60–O67": 2.03, "Ru53–O67": 3.63, "Ru58–O67": 1.98}, "other_bonds_since_the_reactants": "Ru52–O67, Ru53–Ru65, Ru60–Ru65 and Ru61–Ru65 formed, and Ru49–Ru65, Ru62–Ru65 and Ru63–Ru65 parted"}, {"state": "the saddle", "is": "a saddle", "energy_eV": 0.47, "lengths_Å": {"Ru65–O67": 3.15, "Ru60–O67": 1.96, "Ru53–O67": 3.28, "Ru58–O67": 1.89}, "angles_deg": {"Ru60–O67–Ru65": 56, "Ru53–O67–Ru65": 48, "Ru58–O67–Ru65": 101}, "imaginary_wavenumber_per_cm": 190, "bonded_neighbours_Å": {"Ru53": "11 Ru at 2.59 to 2.73", "Ru58": "O67 1.89, 8 Ru at 2.58 to 2.86", "Ru60": "O67 1.96, 9 Ru at 2.60 to 2.86", "Ru65": "O66 2.02, Ru55 2.47, Ru61 2.50, Ru60 2.60, Ru53 2.62", "O67": "Ru58 1.89, Ru60 1.96"}, "bader_charges_e": {"Ru53": 0.02, "Ru58": 0.32, "Ru60": 0.24, "Ru65": 0.38, "O67": -0.88}, "moments_muB": {"cell": -0.6, "Ru53": 0.02, "Ru58": 0.22, "Ru60": -0.19, "Ru65": -1.36, "O67": 0.0}, "work_function_eV": 4.85, "dipole_e_Å": 0.01, "other_bonds_since_the_reactants": "Ru61–Ru65 formed, and Ru49–Ru65, Ru62–Ru65 and Ru63–Ru65 parted"}, {"state": "the path's end", "is": "a minimum", "energy_eV": -0.45, "lengths_Å": {"Ru65–O67": 2.01, "Ru60–O67": 1.99, "Ru53–O67": 2.84, "Ru58–O67": 2.12}, "bonded_neighbours_Å": {"Ru53": "11 Ru at 2.54 to 2.70", "Ru58": "O67 2.12, 8 Ru at 2.62 to 2.74", "Ru60": "O67 1.99, 9 Ru at 2.52 to 2.71", "Ru65": "O67 2.01, O66 2.01, Ru61 2.52, Ru60 2.52, Ru53 2.54, Ru55 2.54", "O67": "Ru60 1.99, Ru65 2.01, Ru58 2.12"}, "bader_charges_e": {"Ru53": 0.09, "Ru58": 0.22, "Ru60": 0.23, "Ru65": 0.56, "O67": -0.94}, "moments_muB": {"cell": -1.18, "Ru53": -0.05, "Ru58": -0.58, "Ru60": 0.11, "Ru65": 0.01, "O67": -0.01}, "work_function_eV": 4.96, "dipole_e_Å": -0.04, "other_bonds_since_the_reactants": "Ru53–Ru65, Ru60–Ru65 and Ru61–Ru65 formed, and Ru49–Ru65, Ru62–Ru65 and Ru63–Ru65 parted"}, {"state": "the surface after the step", "is": "a minimum", "bonded_neighbours_Å": {"Ru53": "10 Ru at 2.61 to 2.70", "Ru58": "8 Ru at 2.60 to 2.70", "Ru60": "8 Ru at 2.60 to 2.70"}, "bader_charges_e": {"Ru53": -0.03, "Ru58": -0.05, "Ru60": -0.05}, "moments_muB": {"cell": 0.0, "Ru53": 0.0, "Ru58": -0.77, "Ru60": 0.77}, "work_function_eV": 4.86, "cell's_moment_by_method_muB": {"r²SCAN+rVV10": 0.0, "rev-vdW-DF2": 0.0, "RPBE": 0.0}, "dipole_e_Å": 0.01}, {"state": "the leaving gas", "is": "a molecule of RuO₂", "lengths_Å": {"Ru65–O67": 1.67}, "bonded_neighbours_Å": {"Ru65": "O66 1.67, O67 1.67", "O67": "Ru65 1.67"}, "bader_charges_e": {"Ru65": 1.48, "O67": -0.74}, "homo_lumo_gap_eV": {"r²SCAN+rVV10": 1.71}}]}, "structures": {"about": "Positions in Å of the reacting groups and the atoms that hold them, with the vacuum along +z. The minima and saddles are r²SCAN+rVV10's. The slab is periodic in its plane, so two bonded atoms may be printed a cell apart.", "the path's start": "Ru52 -1.36 1.05 13.04; Ru53 -1.34 5.33 13.05; Ru55 1.36 5.30 12.96; Ru58 -2.75 3.18 13.76; Ru60 0.03 3.18 13.76; Ru61 0.00 7.45 13.76; Ru63 2.67 7.41 13.83; Ru65 0.19 5.38 15.14; O66 1.29 7.10 15.28; O67 -1.39 2.13 14.76", "the saddle": "Ru52 -1.36 1.03 13.03; Ru53 -1.34 5.32 13.04; Ru55 1.35 5.28 12.96; Ru58 -2.79 3.17 13.81; Ru60 0.07 3.18 13.78; Ru61 0.00 7.46 13.76; Ru63 2.67 7.42 13.82; Ru65 0.21 5.39 15.15; O66 1.30 7.08 15.27; O67 -1.39 2.68 14.99", "the path's end": "Ru52 -1.38 1.02 13.01; Ru53 -1.35 5.34 12.97; Ru55 1.35 5.29 12.97; Ru58 -2.65 3.23 13.83; Ru60 0.01 3.19 13.76; Ru61 -0.01 7.44 13.76; Ru63 2.65 7.40 13.83; Ru65 0.00 5.32 15.12; O66 1.18 6.94 15.28; O67 -1.18 3.69 15.28"}, "notes_on_the_results": {"doubts": ["In r²SCAN+rVV10 this slab is slightly lower with weak magnetic moments, which are probably an artefact of the functional.", "The single point of the path's start has a force of 0.11 eV/Å, where the run that made its structure had 0.03.", "The program warned of the electronic state or energy of the path's start (changed order, unconfirmed state).", "The single point of the saddle has a force of 0.09 eV/Å, where the run that made its structure had 0.01.", "The program warned of the electronic state or energy of the saddle (changed order).", "The relaxation of the leaving gas ran out of steps, with a largest force of 0.03 eV/Å.", "The single point of the leaving gas, whose energy is the one used, lies 0.12 eV below the run that made its structure, so the two are probably in different electronic states.", "The single point of the leaving gas has a largest force of 0.37 eV/Å."]}, "run_times": ["search for an adatom's site with the learned potential PET-MAD and D3(BJ), 2 runs (67 atoms): 705 to 1,346 s each on 16 vCPUs (AMD EPYC).", "r²SCAN+rVV10 relaxation, with the learned potential PET-MAD choosing the steps, 11 runs (64 to 67 atoms): 175 to 6,957 s each on 16 vCPUs (AMD EPYC, AMD EPYC 9755, Intel Xeon, Intel Xeon 6975P-C, Intel Xeon Platinum 8375C).", "r²SCAN+rVV10 single point, with a search for lower electronic states, 14 runs (64 to 67 atoms): 1,655 to 6,517 s each on 16 vCPUs (AMD EPYC, AMD EPYC 9755, Intel Xeon, Intel Xeon 6975P-C).", "r²SCAN+rVV10 relaxations of a molecule in the DFT code, from several shapes and spins (3 atoms): 1,107 s on 8 vCPUs (AMD EPYC).", "search for the step's paths with the learned potential PET-MAD and D3(BJ) (67 atoms): 1,384 s on 16 vCPUs (AMD EPYC).", "starts for a second search with the learned potential PET-MAD and D3(BJ) (67 atoms): 341 s on 8 vCPUs (AMD EPYC).", "searches for saddles and their ends with a learned potential, and not DFT, 6 runs (67 atoms): 6 to 24 s each on one shared H100.", "single points on a second search's paths with the learned potential PET-MAD and D3(BJ) (67 atoms): 44 s on 4 vCPUs (Intel Xeon).", "r²SCAN+rVV10 search for saddles and their ends in the DFT code, with the learned potential PET-MAD choosing the steps (67 atoms): 16,648 s on 16 vCPUs (Intel Xeon).", "r²SCAN+rVV10 relaxation of a molecule in the DFT code, with the learned potential PET-MAD choosing the steps, 4 runs (3 atoms): 294 to 305 s each on 8 vCPUs (AMD EPYC, AMD EPYC 9755).", "r²SCAN+rVV10 single point of a molecule in the DFT code, with a search for lower electronic states, 2 runs (3 atoms): 373 to 570 s each on 8 vCPUs (AMD EPYC, AMD EPYC 9755).", "rev-vdW-DF2 single point of a molecule in the DFT code, with a search for lower electronic states (3 atoms): 165 s on 8 vCPUs (AMD EPYC 9755).", "RPBE single point of a molecule in the DFT code, with a search for lower electronic states (3 atoms): 49 s on 8 vCPUs (AMD EPYC 9755).", "rev-vdW-DF2 single point, with a search for lower electronic states, 2 runs (67 atoms): 392 to 398 s each on 16 vCPUs (Intel Xeon 6975P-C).", "RPBE single point, with a search for lower electronic states, 2 runs (67 atoms): 473 to 533 s each on 16 vCPUs (AMD EPYC 9755, Intel Xeon 6975P-C).", "rev-vdW-DF2 single points on 3 structures in the DFT code, with a search for lower electronic states (67 atoms): 1,623 s on 16 vCPUs (AMD EPYC 9755).", "RPBE single points on 3 structures in the DFT code, with a search for lower electronic states (67 atoms): 1,899 s on 16 vCPUs (AMD EPYC 9755).", "r²SCAN+rVV10 force constants by finite differences in the DFT code, 4 runs (64 to 67 atoms): 3,755 to 6,719 s each on 16 vCPUs (AMD EPYC 9755, Intel Xeon 6975P-C).", "r²SCAN+rVV10 force constants by finite differences in the DFT code (3 atoms): 67 s on 8 vCPUs (AMD EPYC 9755).", "relaxations with a learned potential, and not DFT (67 atoms): 1 s on one shared H100.", "r²SCAN+rVV10 rough relaxation of a proposed saddle across its mode in the DFT code, with the learned potential PET-MAD choosing the steps, 4 runs (67 atoms): 1,223 to 1,715 s each on 16 vCPUs (AMD EPYC 9755).", "r²SCAN+rVV10 rough relaxation of a proposed minimum in the DFT code, with the learned potential PET-MAD choosing the steps, 3 runs (67 atoms): 1,309 to 1,390 s each on 16 vCPUs (AMD EPYC 9755)."]}